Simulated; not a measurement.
{"material": "Pm-3m NdB₆(111) on P-6m2 WC(11-20)", "family": "joints between two conductors", "design": {"substrate": "WC", "film": "NdB6", "fit": 1}, "method": "One abrupt interface between two stoichiometric slabs in vacuum, at 0 K, with the film strained to the substrate. Indices are on the axes of each space group's standard setting. Each crystal was relaxed beforehand in r²SCAN+rVV10 in VASP. The learned potential PET-MAD ranked its faces and endings, and with D3 chose the arrangement, and but for magnetic metals and some other magnets set the film's thinning and inner displacements and each slab's far face, which DFT holds as they are. r²SCAN+rVV10 in our DFT code (PAW, 480 eV, dipole correction) relaxed up to 6 Å on each side of the interface, and the same atoms of each slab alone, for up to three pairs of endings. The values are those of the pair with the highest work of separation less the cost of its two cuts, which is the potential's less what the bare slabs gain in DFT.", "check_against_measurements": {"summary": "The works were compared with published values for 30 pairs. The 6 pairs of solid elements, whose values rest on estimated surface energies, were 0.27 J/m² off (root mean square), but the 24 of a metal on a carbide, nitride or boride, mostly measured as liquid drops and then raised by 28% (the median by which the solid metals' calculated surface energies exceed their liquids' measured surface tensions), were 1.3 J/m² too high on average, and their differences hardly beat predicting none (1.15 against 1.26 J/m²). The work functions of 41 faces, nearly all of elements, were 0.31 eV off, and 0.11 eV too low on average. Works between other compounds, and the distance, are unchecked. About a fifth of the library was added after this comparison: most of its magnets, ordered alloys and semimetals, every crystal of over 24 atoms, and those with Pr, Nd or a noble gas.", "properties": {"work of separation": {"bar": "missed, with an error in a change of 1.18 J/m², against a bar of 0.45 and 1.44 for predicting no change", "least_change_taken_as_resolved": "1.45 J/m²"}, "contact potential": {"bar": "missed, with an error in a change of 0.41 eV, against a bar of 0.30 and 0.82 for predicting no change", "least_change_taken_as_resolved": "0.45 eV"}}}, "warnings": ["The 4f electrons of Nd are held in the core, as for a trivalent atom, by pslibrary's PAW files with an added f projector that was set by agreement with VASP.", "Nothing tests how far the two crystals would react in time, or whether this interface could be grown. Other faces, endings or oxygen contents can give very different values."], "substrate": {"formula": "WC", "space_group": "P-6m2", "lattice_lengths_A": [2.905, 2.905, 2.833], "face": "(11-20)", "cells_in_the_ending": 1, "outer_planes_before_relaxing": "WC, WC at 1.5 Å, WC at 2.9 Å", "on_the_relaxed_bare_face": "each element's outermost atom lies at a depth of 0.0 Å for W and 0.1 Å for C", "bare_work_function_eV": 4.81}, "film": {"formula": "NdB6", "space_group": "Pm-3m", "lattice_lengths_A": [4.124, 4.124, 4.124], "face": "(111)", "cells_in_the_ending": 1, "outer_planes_before_relaxing": "B₃, Nd at 0.5 Å, B₃ at 1.0 Å, B₃ at 2.4 Å", "on_the_relaxed_bare_face": "each element's outermost atom lies at a depth of 0.0 Å for B and 0.6 Å for Nd", "note": "The lattice lengths are the unstrained crystal's, and the bare levels the strained film's.", "bare_work_function_eV": 4.17}, "fit": "1 cell of NdB₆(111) on 2 of WC(11-20), with [1-10] along [0001], in 28.5 Å² and 67 atoms; the film is strained by −0.4% and −2.9% in the plane and +1.3% along its normal", "values": {"work_of_separation_J_per_m2": 3.38, "shortest_distance_across_A": 1.65, "contact_potential_eV": -0.64}, "standard_errors": {}, "definitions": {"work_of_separation_J_per_m2": "The energy to part the interface into two relaxed slabs, with the film still strained.", "shortest_distance_across_A": "The shortest distance between an atom of the substrate and one of the film.", "contact_potential_eV": "The film's work function less the substrate's, on the bare faces that join."}, "search": ["the learned potential PET-MAD, with D3's dispersion, relaxed 32 placings, and has a work of separation of 3.38 J/m² for this one", "WC ends, before relaxing and in one cell of its face, in WC, WC at 1.5 Å, WC at 2.9 Å", "NdB₆ ends, before relaxing and in one cell of its face, in B₃, Nd at 0.5 Å, B₃ at 1.0 Å, B₃ at 2.4 Å", "the potential has no spin, and was given La in place of Nd"], "other_endings": [], "bonding": "shortest distance across 1.65 Å (B–C, the film's atom first); contacts within 1.17 times their covalent radii and 0.7 Å of both atoms' shortest: B–C 3.5 per nm² at 1.65 Å, B–W 10.5 per nm² at 2.15–2.64 Å, Nd–C 3.5 per nm² at 2.50 Å", "structure": {"cell_A": [[-5.666, 0.0, 0.0], [-2.833, -5.031, 0.0], [0.0, 0.0, 35.84]], "symbols": "W C W C W C W C W C W C W C W C W C W C W C W C W C W C W C W C B B B Nd B B B B B B Nd B B B B B B Nd B B B B B B Nd B B B B B B Nd B B B", "substrate_atoms": 32, "positions_from_the_learned_potential_A": [[-5.67, -2.61, 6.65], [-4.25, -4.07, 6.69], [-5.66, -5.03, 7.95], [-4.25, -1.67, 7.98], [-5.67, -2.51, 9.45], [-4.25, -4.2, 9.45], [-2.83, -0.0, 10.9], [-4.25, -1.68, 10.9], [-5.67, -2.52, 12.37], [-4.25, -4.2, 12.35], [-2.83, -0.0, 13.81], [-4.25, -1.68, 13.8], [-5.66, -2.52, 15.29], [-4.26, -4.19, 15.26], [-2.85, -0.1, 16.64], [-4.27, -1.6, 16.59], [-2.83, -2.61, 6.65], [-7.08, -4.07, 6.69], [-2.83, -5.03, 7.95], [-1.42, -1.67, 7.98], [-2.83, -2.51, 9.45], [-7.08, -4.2, 9.45], [-5.66, -0.0, 10.9], [-1.42, -1.68, 10.9], [-2.83, -2.52, 12.37], [-7.08, -4.2, 12.36], [-2.83, -5.03, 13.79], [-1.42, -1.68, 13.81], [-2.84, -2.52, 15.3], [-7.09, -4.17, 15.29], [-5.7, -0.06, 16.67], [-1.39, -1.64, 16.69], [-4.67, -2.19, 29.19], [-3.07, -2.19, 29.19], [-3.87, -0.8, 29.19], [-1.04, -0.07, 28.76], [-5.86, -2.93, 28.4], [-1.88, -2.93, 28.4], [-6.7, -4.41, 28.4], [-7.56, -3.93, 26.92], [-5.85, -3.93, 26.92], [-6.7, -2.44, 26.91], [-3.87, -1.77, 26.39], [-3.01, -4.61, 25.92], [-4.74, -4.62, 25.92], [-1.03, -1.1, 25.92], [-1.89, -0.61, 24.48], [-5.84, -0.59, 24.48], [-3.88, -4.12, 24.47], [-6.7, -3.45, 23.95], [-3.01, -1.29, 23.47], [-4.73, -1.27, 23.45], [-3.89, -2.79, 23.46], [-4.73, -2.25, 22.0], [-3.0, -2.29, 22.04], [-3.83, -0.76, 22.04], [-1.04, -0.1, 21.46], [-5.85, -2.92, 20.97], [-1.88, -2.96, 21.02], [-6.63, -4.46, 21.05], [-7.58, -4.08, 19.68], [-5.87, -3.97, 19.5], [-6.8, -2.52, 19.49], [-3.94, -1.9, 19.15], [-3.06, -4.78, 18.77], [-4.66, -4.65, 18.53], [-1.27, -1.29, 18.27]], "relaxed_positions_A": [[-5.67, -2.61, 6.65], [-4.25, -4.07, 6.69], [-5.66, -5.03, 7.95], [-4.25, -1.67, 7.98], [-5.67, -2.51, 9.45], [-4.25, -4.2, 9.45], [-2.83, -0.0, 10.9], [-4.25, -1.68, 10.9], [-5.67, -2.51, 12.36], [-4.25, -4.19, 12.34], [-2.83, 0.01, 13.79], [-4.25, -1.67, 13.8], [-5.65, -2.5, 15.29], [-4.26, -4.18, 15.25], [-2.86, -0.05, 16.64], [-4.25, -1.56, 16.59], [-2.83, -2.61, 6.65], [-7.08, -4.07, 6.69], [-2.83, -5.03, 7.95], [-1.42, -1.67, 7.98], [-2.83, -2.51, 9.45], [-7.08, -4.2, 9.45], [-5.66, -0.0, 10.9], [-1.42, -1.68, 10.9], [-2.83, -2.51, 12.36], [-7.08, -4.19, 12.35], [-2.83, -5.03, 13.78], [-1.41, -1.67, 13.82], [-2.83, -2.51, 15.29], [-7.09, -4.16, 15.27], [-5.7, -0.01, 16.67], [-1.39, -1.6, 16.67], [-4.68, -2.18, 29.16], [-3.08, -2.17, 29.16], [-3.89, -0.79, 29.16], [-1.05, -0.06, 28.73], [-5.87, -2.92, 28.37], [-1.89, -2.92, 28.37], [-6.72, -4.4, 28.38], [-7.57, -3.92, 26.9], [-5.87, -3.92, 26.9], [-6.71, -2.42, 26.89], [-3.88, -1.76, 26.36], [-3.02, -4.6, 25.89], [-4.75, -4.61, 25.89], [-1.05, -1.08, 25.89], [-1.91, -0.59, 24.45], [-5.85, -0.57, 24.45], [-3.89, -4.1, 24.44], [-6.72, -3.44, 23.92], [-3.01, -1.28, 23.45], [-4.75, -1.26, 23.44], [-3.9, -2.78, 23.44], [-4.75, -2.24, 21.99], [-3.02, -2.28, 22.01], [-3.85, -0.75, 22.03], [-1.04, -0.09, 21.45], [-5.86, -2.92, 20.96], [-1.92, -2.97, 20.99], [-6.66, -4.46, 21.05], [-7.58, -4.12, 19.65], [-5.87, -4.0, 19.53], [-6.8, -2.54, 19.46], [-3.95, -2.07, 19.01], [-3.07, -4.89, 18.81], [-4.69, -4.67, 18.55], [-1.24, -1.29, 18.28]], "largest_force_eV_per_A": 0.078}, "run_times": ["structure search with the learned potential PET-MAD and D3 (67 atoms): 144 s on 16 vCPUs (AMD EPYC).", "r²SCAN+rVV10 relaxation of a slab in our DFT code, 3 runs (32 to 67 atoms): 36 to 97 s each on 16 vCPUs (AMD EPYC).", "r²SCAN+rVV10 single point of a slab in our DFT code, 3 runs (32 to 67 atoms): 27 to 98 s each on 16 vCPUs (AMD EPYC)."]}